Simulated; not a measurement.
{"formula": "K3Ba2NpO6", "space_group": "C2/m", "property": "Bader charges", "method": {"name": "r²SCAN+U (U = 1 eV on Np), with Bader's analysis of the density", "program": "our DFT code", "known_error": "In our tests on over 100 crystals, our DFT code's and VASP's mean charges of an element differed by 0.01 e in the median, and by about 0.3 e at most, in perchlorates, where our DFT code's match a calculation with all the electrons."}, "notes": ["A Bader charge is not an oxidation state: in a salt it's usually smaller, and in an alloy it also counts how the atoms share the space.", "Our own script averages the atoms' charges, and gives any maximum of the density on a bond between two like atoms of a non-metal or metalloid to those atoms.", "The values leave out spin–orbit coupling.", "The remaining notes are on the crystal's structure and ground state.", "The ground state's moments on neptunium are the spins alone, without the orbital moments that spin–orbit coupling brings. The real moments on neptunium, and their order, may be quite different, or they may vanish.", "With spin–orbit coupling a gap in r²SCAN+U is usually too narrow, so it needn't be nearer the real one than the gap without.", "r²SCAN+U can choose the wrong magnetic order, or give one to a crystal that really has none."], "caution": "The crystal's structure or ground state is in some doubt; see the notes after the results.", "structure": {"cell": {"a": 6.577, "b": 11.386, "c": 6.539, "beta": 109.57}, "sites": [["K", "2a", 0, 0, 0], ["K", "4g", 0, 0.3417, 0], ["Ba", "4h", 0, 0.1672, 0.5], ["Np", "2d", 0, 0.5, 0.5], ["O", "4i", 0.2868, 0, 0.6924], ["O", "8j", 0.2048, 0.3627, 0.6982]], "relaxed_in": "r²SCAN+U (U = 1 eV on Np)", "starting_structure": "a calculated one from the Alexandria database"}, "values": {"mean_charges_e": {"K": 0.82, "Ba": 1.51, "Np": 2.59, "O": -1.34}, "mean_basin_volumes_Å3": {"K": 20.6, "Ba": 25.0, "Np": 15.5, "O": 17.2}}, "ground_state": {"method": "r²SCAN+U", "program": "our DFT code", "energy_above_hull_meV_per_atom": 0, "magnetic_order": "ferromagnetic", "kind_of_order_is_decided_in_this_method": false}, "notes_on_the_results": {"notes": ["The remaining notes are on the crystal's structure and ground state.", "The magnetic order is undecided, since the lowest states are too close to rank with confidence.", "The gap depends on the order: in r²SCAN+U and on the same k-points, another state, with opposed spins and no net moment, has a gap that is 0.11 eV wider."]}, "run_times": {"this_property": ["Our DFT code, r²SCAN+U single point with Bader charges (12 atoms, 192 k-points, spin-polarised): 49 s on 16 vCPUs (Intel Xeon)."]}}